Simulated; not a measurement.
{"formula": "Y2AuGe3", "space_group": "Fmmm", "property": "electric field gradients and quadrupole couplings", "method": {"name": "r²SCAN", "program": "dft", "known_error": "These runs use's own PAW data, which differ from the ground state's."}, "notes": ["The gradients are for atoms at rest. Vzz is the tensor's principal value of largest size. A coupling is the size of eQVzz/h, for the isotope's tabulated quadrupole moment Q (Stone, IAEA, INDC(NDS)-0833, 2021). A site's number counts its element's sites in the structure's order.", "Spin–orbit coupling is left out, which can move the gradients at and beside Au. In our tests it moved some heavy elements' by next to nothing, and Bi's in Bi₂Se₃ by over half."], "caution": "Some of these results are doubtful; see the notes after them.", "structure": {"cell": {"a": 8.178, "b": 8.43, "c": 14.698}, "sites": [["Y", "8f", 0.25, 0.25, 0.25], ["Y", "8g", 0.2444, 0, 0], ["Au", "8i", 0, 0, 0.3325], ["Ge", "8i", 0, 0, 0.1651], ["Ge", "16m", 0, 0.2496, 0.4175]], "relaxed_in": "r²SCAN", "starting_structure": "a guess, made by putting other elements into a known structure and scaling its cell"}, "values": {"sites": {"Y1": {"Vzz_1e21_V_per_m2": -1.74, "asymmetry": 0.95}, "Y2": {"Vzz_1e21_V_per_m2": -1.94, "asymmetry": 0.21}, "Au": {"Vzz_1e21_V_per_m2": 1.74, "asymmetry": 0.15, "Vzz_axis": "along a", "isotope": "197Au", "quadrupole_coupling_size_MHz": 23.1, "highest_NQR_line_MHz": 11.6}, "Ge1": {"Vzz_1e21_V_per_m2": -7.2, "asymmetry": 0.88, "isotope": "73Ge", "quadrupole_coupling_size_MHz": 34.1, "highest_NQR_line_MHz": 5.32}, "Ge2": {"Vzz_1e21_V_per_m2": 6.57, "asymmetry": 0.93, "isotope": "73Ge", "quadrupole_coupling_size_MHz": 31.1, "highest_NQR_line_MHz": 4.81}}}, "ground_state": {"method": "r²SCAN", "program": "dft", "energy_above_hull_meV_per_atom": 67, "magnetic_order": "none"}, "notes_on_the_results": {"notes": ["At Au, a coarser mesh of k-points changes the gradient by 13%.", "By Löwdin's projections in the DFT code, Au's d orbitals hold 9.55 electrons, and dxy + dx²−y² − (dxz + dyz)/2 − dz² is −0.09, with z along the axis of Vzz. These counts move charge from anions to cations, so they compare only between sites with like neighbours, and to about 0.03 electron. A positive imbalance makes Vzz more positive, but uneven p orbitals, which aren't counted, often outweigh it.", "The gradient at Au is less sure than the known error says. Those of linear gold(I) were 11 to 38% too small, and those of square-planar gold(III) up to 1.9 mm/s off, most of all where the measured one is near zero.", "At Y1, Y2, Ge1 and Ge2, a coarser mesh of k-points may change the gradient by up to a quarter, or by 0.04 × 10²¹ V/m² where it is small.", "Where the asymmetry is near 1, Vzz's sign and axis say little."]}, "run_times": {"this_property": ["r²SCAN single point with electric field gradients (12 atoms, 864 k-points): 4.2 min on 4 vCPUs (Intel Xeon).", "r²SCAN single point with electric field gradients on a coarser k-mesh as a check (12 atoms, 360 k-points): 60 s on 4 vCPUs (Intel Xeon).", "r²SCAN single point (12 atoms, 360 k-points): 12 s on 16 vCPUs (AMD EPYC).", "Together these used 24 vCPU-minutes."]}}